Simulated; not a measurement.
{"subject": "A step of wet etching: the Si–C bond of Si(OSiH₃)(OH)₂–CH₃, attacked in water by F⁻ with NH₄⁺, with 3 further water molecules", "context": "The cluster is a free molecule that stands for one site of a low-k organosilicate, with no lattice to hold it. The etchant is met in ammonium fluoride. Clusters and etchants are crossed systematically, so this needn't be a workable etch, and one step's rate isn't a film's etch rate.", "cluster_smiles": "O[Si:1](O)(O[SiH3])[CH3:2]", "etchant_smiles": "[F-:3].[NH4+]", "numbered_atoms": "1 is the centre, 2 leaves it, and 3 or an atom like it attacks. Protons on N, O, S and halogens are free to move, so the names are of the starting forms.", "total_charge": 0, "method": {"search": "A learned potential (OrbMol-v2), with a correction for the solvent that we fitted to DFT, searched at random for the complexes, intermediates and saddles, with protons passing directly or by way of the other molecules. It kept only paths on which the named etchant breaks the named bond, though a water may bind the centre too, and which leave the cluster's other bonds whole. So an attack by another of the molecules, on another bond or on a capping group may be faster. Most of that search ran on a quicker network that we taught to copy the potential, which then refined the lowest. All structures are closed shells, so no path by way of radicals, or of the solid's own electrons and holes, was searched.", "structures_and_vibrations": "B3LYP-D4 in PySCF, in a C-PCM continuum of water with SMD's radii (but at least 2 Å for metals), then converged the lowest candidates, followed each saddle downhill to both its ends by relaxations in short steps, and gave the vibrations, by differences of its forces. Its basis is def2-SVP on H to F, and def2-TZVP on heavier atoms without the main groups' f functions, with diffuse functions on N, chalcogens and halogens. Every structure, vibration and energy here is from DFT or beyond. ", "energies": "Final energies are single points by PySCF, in the def2-TZVPD basis with density fitting, in SMD's continuum of water at 25 °C, with SMD18's radii for Br and I and at least 2 Å for each metal. Elements past Kr have def2's scalar-relativistic core potentials, and there is no other relativity, no spin–orbit coupling and no counterpoise correction. The second continuum is C-PCM, with 1.2 times the van der Waals radii (1.32 Å for H, and at least 2.4 Å for metals) and no surface tensions. The values in a vacuum are on the same structures. There most ions with two or more negative charges don't bind their last electrons, which only the basis holds in. CCSD(T) is a composite estimate of its basis limit in a vacuum, with ωB97M-V's solvation energy added: Hartree–Fock in quadruple zeta, MP2's correlation extrapolated from triple and quadruple zeta (both by PySCF), and Psi4's DLPNO-CCSD(T) less its local MP2 in triple zeta, with its normal cut-offs, but for a tight one on pairs and looser ones on triples. The bases are jun-cc-pV(n+d)Z for H, B to F and Al to Cl, cc-pwCVnZ for the d block, and aug-cc-pwCVnZ less its highest diffuse shell for the heavier p block, with core potentials from Cu on. The d block's outer cores and the heavier p block's d shells are correlated, and other cores are frozen. On 14 small reactions of ours, the local approximation was 0.014 eV (0.6% of their mean size) from canonical CCSD(T) on average, and at most 0.04 eV (3%), and bound every complex a little too weakly.", "charges_and_bond_orders": "Charges, Wiberg's bond orders (both in intrinsic atomic orbitals) and frontier levels are ωB97M-V's in SMD. Atoms are numbered by their lines in that point's own structure, and angles are in degrees.", "free_energies": "A free energy adds to each method's energy the zero-point and thermal terms of a rigid rotor and harmonic oscillator, with Grimme's free-rotor entropy for soft modes, at 1 mol/L. Each state is the lowest arrangement that was found for it, with no symmetry number or entropy of conformers, so values are for one bond. Changes of conformer and of hydrogen bonds, the moves of protons away from an intermediate's centre or within the reactants' and products' complexes, and a metal's uptake of water are all taken to be fast.", "barriers_and_rates": "The barrier is the largest rise in free energy along the path, from the separate reactants, their complex, or any intermediate that is reached before that rise's top. B3LYP-D4, with estimated thermal terms, judges which minima off the path are so reached. But where such a minimum seemed deep enough to raise the barrier, and its way in lay within about 30 kJ/mol of that top, ωB97M-V at 25 °C settles it for all methods. Every method's barrier is along the path that is lowest by ωB97M-V, which needn't be its own lowest. Rates are Eyring's, with no tunnelling or recrossing. The continuum is that of pure water at 25 °C at every temperature, which is a rough stand-in for a hot or concentrated bath, and its own entropy is counted in the energy. Bringing molecules together costs a gas's entropy here, so a barrier from the separate reactants probably grows too fast with temperature, by roughly 15 kJ/mol in 100 K, and these rates give no reliable activation energy."}, "known_errors": "These calculations missed their check against measurements, in every method. On 31 measured rates of molecules in water, ωB97M-V's barriers are 13 kJ/mol (17%) off on average, which is over a hundredfold in rate. It orders 49 of 53 clearly different pairs of molecules' rates rightly, but its differences are about as far off as the measured ones are large. Against 19 etch rates of Si, Ge and their compounds, each taken as one site's barrier, it's 27 kJ/mol (30%) off, and orders only 16 of 21 clear pairs rightly, so it doesn't predict selectivities. Its 22 activation energies are 30 kJ/mol (51%) too low on average. No molecule tested an oxidation, fluoride's attack on Si, or any bond of Si or Ge but Si–O, and nothing tested HfO₂, ZrO₂, a low-k film or any III–V compound but AlN. In our own tests, three new searches in place of the one, with an earlier and less thorough way of following them up, moved 102 barriers by 4 kJ/mol (6%) on average, 13 of them by over 10, and by at most 26. Converging and vibrating the structures again in a triple-zeta basis on every atom moved 21 smaller cases' barriers by 1.2 kJ/mol (1.4%) on average, and by at most 4. The forces leave out the grid's response. Adding it, on a finer grid, moved 34 structures' free energies by 0.3 kJ/mol on average (0.4% of a typical barrier), and by at most 3.", "separate_reactants": {"about": "The zero of every level is the cluster alone at 1 mol/L, and the etchant together with its waters at 1 mol/L, each in the continuum. That leaves out the coming together of F⁻ and NH₄⁺ from a dilute bath, whose free energy is −6 kJ/mol by ωB97M-V at 1 mol/L, from three waters round each. The etchant's waters are arranged as in a further search, for forms with fewer hydrogen bonds, whose softer vibrations lower the free energy. ", "cluster": {"centre": "Si2", "centre's_charge": 1.86, "centre's_neighbours": [{"atoms": "Si2–C1", "group": "CH₃, which leaves", "length_ang": 1.839, "bond_order": 0.8, "charge": -0.94}, {"atoms": "Si2–O3", "group": "OH", "length_ang": 1.648, "bond_order": 0.75, "charge": -0.91, "hydrogen_bonds_accepted": 0, "angle_from_the_leaving_atom": 107}, {"atoms": "Si2–O4", "group": "OH", "length_ang": 1.653, "bond_order": 0.74, "charge": -0.92, "hydrogen_bonds_accepted": 0, "angle_from_the_leaving_atom": 114}, {"atoms": "Si2–O5", "group": "O(Si)", "length_ang": 1.635, "bond_order": 0.72, "charge": -1.02, "hydrogen_bonds_accepted": 0, "angle_from_the_leaving_atom": 112}], "highest_filled_eV": -10.98, "lowest_empty_eV": 0.73}, "etchant_with_its_waters": {"molecules": "F⁻ + NH₄⁺ + 3 H₂O", "highest_filled_eV": -11.274, "imaginary_modes_counted_as_real_per_cm": ["50i", "33i", "23i", "15i"]}}, "mechanism": "associative: the centre takes a new group, and the bond breaks afterwards", "lowest_path_found": [{"point": "the reactants' complex", "molecules": "Si₂CH₈O₃ + F⁻ + NH₄⁺ + 3 H₂O", "free_energy_at_25_C_kJ_per_mol": {"ωB97M-V": 31.4, "PBE0-D3(BJ)": 22.8, "r²SCAN-D4": 21.9, "LC-ωPBE-D3(BJ)": 34.4, "ωB97M-V in C-PCM": 23.3}, "energy_without_thermal_terms_by_ωB97M-V_kJ_per_mol": -55.4, "centre": "Si2", "centre's_charge": 1.83, "centre's_neighbours": [{"atoms": "Si2–C6", "group": "CH₃, which leaves", "length_ang": 1.843, "bond_order": 0.81, "charge": -0.94}, {"atoms": "Si2–O1", "group": "OH", "length_ang": 1.635, "bond_order": 0.79, "charge": -0.93, "hydrogen_bonds_accepted": 0, "angle_from_the_leaving_atom": 108}, {"atoms": "Si2–O3", "group": "OH", "length_ang": 1.645, "bond_order": 0.75, "charge": -0.93, "hydrogen_bonds_accepted": 1, "angle_from_the_leaving_atom": 113}, {"atoms": "Si2–O4", "group": "O(Si)", "length_ang": 1.661, "bond_order": 0.68, "charge": -1.01, "hydrogen_bonds_accepted": 1, "angle_from_the_leaving_atom": 111}]}, {"point": "saddle 1", "what": "Between the two ends of its descents, Si2–F7 forms.", "unstable_mode_per_cm": "143i", "that_mode_mostly_changes": ["Si2–F7"], "free_energy_at_25_C_kJ_per_mol": {"ωB97M-V": 64.9, "PBE0-D3(BJ)": 64.7, "r²SCAN-D4": 62.5, "LC-ωPBE-D3(BJ)": 71.7, "ωB97M-V in C-PCM": 56.6}, "energy_without_thermal_terms_by_ωB97M-V_kJ_per_mol": -18.3, "centre": "Si2", "centre's_charge": 1.81, "centre's_neighbours": [{"atoms": "Si2–C6", "group": "CH₃, which leaves", "length_ang": 1.857, "bond_order": 0.79, "charge": -0.93}, {"atoms": "Si2–O1", "group": "OH", "length_ang": 1.674, "bond_order": 0.7, "charge": -0.88, "hydrogen_bonds_accepted": 1, "angle_from_the_leaving_atom": 116}, {"atoms": "Si2–O3", "group": "OH", "length_ang": 1.67, "bond_order": 0.71, "charge": -0.87, "hydrogen_bonds_accepted": 1, "angle_from_the_leaving_atom": 117}, {"atoms": "Si2–O4", "group": "O(Si)", "length_ang": 1.677, "bond_order": 0.65, "charge": -1.03, "hydrogen_bonds_accepted": 0, "angle_from_the_leaving_atom": 105}, {"atoms": "Si2–F7", "group": "F", "length_ang": 2.263, "bond_order": 0.19, "charge": -0.72, "hydrogen_bonds_accepted": 1, "angle_from_the_leaving_atom": 84}]}, {"point": "intermediate 1", "what": "an adduct", "molecules": "Si₂CH₈O₃F⁻ + NH₄⁺ + 3 H₂O", "free_energy_at_25_C_kJ_per_mol": {"ωB97M-V": 51.4, "PBE0-D3(BJ)": 52.4, "r²SCAN-D4": 48.3, "LC-ωPBE-D3(BJ)": 58.0, "ωB97M-V in C-PCM": 42.1}, "energy_without_thermal_terms_by_ωB97M-V_kJ_per_mol": -37.9, "centre": "Si2", "centre's_charge": 1.81, "centre's_neighbours": [{"atoms": "Si2–C6", "group": "CH₃, which leaves", "length_ang": 1.875, "bond_order": 0.77, "charge": -0.92}, {"atoms": "Si2–O1", "group": "OH", "length_ang": 1.698, "bond_order": 0.68, "charge": -0.88, "hydrogen_bonds_accepted": 1, "angle_from_the_leaving_atom": 120}, {"atoms": "Si2–O3", "group": "OH", "length_ang": 1.707, "bond_order": 0.66, "charge": -0.88, "hydrogen_bonds_accepted": 1, "angle_from_the_leaving_atom": 121}, {"atoms": "Si2–O4", "group": "O(Si)", "length_ang": 1.783, "bond_order": 0.5, "charge": -1.02, "hydrogen_bonds_accepted": 1, "angle_from_the_leaving_atom": 93}, {"atoms": "Si2–F7", "group": "F", "length_ang": 1.776, "bond_order": 0.45, "charge": -0.68, "hydrogen_bonds_accepted": 0, "angle_from_the_leaving_atom": 93}]}, {"point": "saddle 2", "what": "Between the two ends of its descents, Si2–C6 breaks and H12 moves from O1 to C6.", "unstable_mode_per_cm": "1197i", "that_mode_mostly_changes": ["C6–H12", "O1–H12"], "free_energy_at_25_C_kJ_per_mol": {"ωB97M-V": 176.4, "PBE0-D3(BJ)": 173.2, "r²SCAN-D4": 161.4, "LC-ωPBE-D3(BJ)": 190.2, "ωB97M-V in C-PCM": 168.8}, "energy_without_thermal_terms_by_ωB97M-V_kJ_per_mol": 103.7, "centre": "Si2", "centre's_charge": 1.91, "centre's_neighbours": [{"atoms": "Si2–C6", "group": "CH₃, which leaves", "length_ang": 2.471, "bond_order": 0.24, "charge": -0.99}, {"atoms": "Si2–O1", "group": "OH", "length_ang": 1.651, "bond_order": 0.73, "charge": -0.96, "hydrogen_bonds_accepted": 2, "angle_from_the_leaving_atom": 76}, {"atoms": "Si2–O3", "group": "OH", "length_ang": 1.663, "bond_order": 0.71, "charge": -0.88, "hydrogen_bonds_accepted": 1, "angle_from_the_leaving_atom": 86}, {"atoms": "Si2–O4", "group": "O(Si)", "length_ang": 1.638, "bond_order": 0.71, "charge": -1.01, "hydrogen_bonds_accepted": 0, "angle_from_the_leaving_atom": 89}, {"atoms": "Si2–F7", "group": "F", "length_ang": 1.657, "bond_order": 0.55, "charge": -0.62, "hydrogen_bonds_accepted": 0, "angle_from_the_leaving_atom": 174}], "other_changing_bonds": [{"atoms": "O1–H12", "length_ang": 1.125, "bond_order": 0.5}, {"atoms": "C6–H12", "length_ang": 1.559, "bond_order": 0.29}]}, {"point": "the products' complex", "molecules": "Si₂H₄O₃F⁻ + CH₄ + NH₄⁺ + 3 H₂O", "free_energy_at_25_C_kJ_per_mol": {"ωB97M-V": -54.8, "PBE0-D3(BJ)": -55.9, "r²SCAN-D4": -66.1, "LC-ωPBE-D3(BJ)": -46.2, "ωB97M-V in C-PCM": -62.4}, "energy_without_thermal_terms_by_ωB97M-V_kJ_per_mol": -127.1, "centre": "Si2", "centre's_charge": 1.93, "centre's_neighbours": [{"atoms": "Si2–C6", "group": "CH₄, which leaves", "length_ang": 3.929, "bond_order": 0, "charge": -0.67}, {"atoms": "Si2–O1", "group": "O", "length_ang": 1.578, "bond_order": 0.98, "charge": -1.08, "hydrogen_bonds_accepted": 2}, {"atoms": "Si2–O3", "group": "OH", "length_ang": 1.636, "bond_order": 0.75, "charge": -0.95, "hydrogen_bonds_accepted": 0}, {"atoms": "Si2–O4", "group": "O(Si)", "length_ang": 1.637, "bond_order": 0.68, "charge": -1.03, "hydrogen_bonds_accepted": 0}, {"atoms": "Si2–F7", "group": "F", "length_ang": 1.632, "bond_order": 0.58, "charge": -0.61, "hydrogen_bonds_accepted": 0}]}], "barrier": {"at_25_C_kJ_per_mol": {"ωB97M-V": 176.4, "PBE0-D3(BJ)": 173.2, "r²SCAN-D4": 161.4, "LC-ωPBE-D3(BJ)": 190.2, "ωB97M-V in C-PCM": 168.8}, "range_over_the_methods_kJ_per_mol": 28.8, "that_range_as_percent_of_ωB97M-V's_barrier": 16, "by_ωB97M-V_it_runs": "from the separate reactants to saddle 2", "its_parts_by_ωB97M-V_kJ_per_mol": {"energy_in_a_vacuum": 20.2, "the_continuum": 83.5, "zero_point_energy": 6.8, "thermal_enthalpy": -7.1, "minus_T_times_entropy": 73.0}, "the_same_rise_by_the_structures'_B3LYP-D4_kJ_per_mol": 202.5}, "rates": [{"celsius": 25, "barrier_by_ωB97M-V_kJ_per_mol": 176.4, "log10_of_the_rate_per_second_with_1_mol_per_L_of_etchant_with_its_parts_together": {"ωB97M-V": -18.1, "PBE0-D3(BJ)": -17.5, "r²SCAN-D4": -15.5, "LC-ωPBE-D3(BJ)": -20.5, "ωB97M-V in C-PCM": -16.8}}, {"celsius": 80, "barrier_by_ωB97M-V_kJ_per_mol": 188.8, "log10_of_the_rate_per_second_with_1_mol_per_L_of_etchant_with_its_parts_together": {"ωB97M-V": -15.1, "PBE0-D3(BJ)": -14.6, "r²SCAN-D4": -12.8, "LC-ωPBE-D3(BJ)": -17.1, "ωB97M-V in C-PCM": -13.9}}], "net_reaction": {"about": "That bond's reaction with the neutral reagent, between separate molecules in the continuum with no explicit water, each at 1 mol/L but for water, which is pure. Against eight measured equilibria, ωB97M-V's net reactions are 28 kJ/mol (109%) too favourable for the four in which HF replaces a borate's OH, and 6 (47%) off on average for the rest. Against the NBS tables (Wagman et al., J. Phys. Chem. Ref. Data 11, Suppl. 2, 1982), ωB97M-V in SMD hydrates a lone HF 14 kJ/mol (43%) too weakly, and a water 4 kJ/mol (16%) too strongly, which by itself makes the side with HF too high.", "smiles": "C[Si](O)(O)O[SiH3] + F >> C + O[Si](O)(F)O[SiH3]", "free_energy_at_25_C_kJ_per_mol": {"ωB97M-V": -132.0, "PBE0-D3(BJ)": -125.2, "r²SCAN-D4": -138.4, "LC-ωPBE-D3(BJ)": -126.3, "CCSD(T)": -134.4, "ωB97M-V in C-PCM": -138.0}, "energy_without_thermal_terms_by_ωB97M-V_kJ_per_mol": -128.7}, "other_saddles_or_held_points": {"about": "These are the structures' own B3LYP-D4 energies, with no thermal terms, above the reactants' complex. None is on the paths above.", "list": [{"between": ["the reactants' complex", "an adduct"], "is_a_saddle": true, "energy_kJ_per_mol": 160.3, "changing_bonds_ang": ["Si–F 1.89", "O–H 1.38", "F–H 1.71", "O–H 1.09"]}, {"between": ["the reactants' complex", "the products' complex"], "is_a_saddle": true, "energy_kJ_per_mol": 217.8, "changing_bonds_ang": ["Si–C 2.23", "Si–F 1.75", "C–H 1.35", "N–H 1.42"]}]}, "starts_in_the_search": 7740, "series": ["Si–CH₃, with OH or OSiH₃ on the centre, in which what changes is the number of OSiH₃ groups on the centre", "Si(OSiH₃)(OH)₂–CH₃ with each etchant"], "structures_ang": {"the separate cluster": ["C -0.397 -0.706 -1.971", "Si 0.187 -0.639 -0.228", "O 1.637 -1.423 -0.179", "O -0.876 -1.294 0.856", "O 0.368 0.902 0.288", "Si 0.000 2.008 1.450", "H -0.552 -1.749 -2.290", "H -1.351 -0.166 -2.078", "H 0.341 -0.245 -2.646", "H 2.095 -1.509 0.671", "H -1.137 -2.221 0.750", "H 0.542 1.575 2.761", "H 0.614 3.298 1.059", "H -1.471 2.168 1.558"], "the reactants' complex": ["O -0.317 2.225 -0.382", "Si -0.719 0.822 -1.118", "O 0.650 -0.022 -1.463", "O -1.599 -0.121 -0.071", "Si -2.958 -1.061 -0.004", "C -1.704 1.216 -2.624", "F 2.026 -1.873 1.530", "N 2.871 0.331 0.353", "O 0.898 -2.551 -0.688", "O 0.025 -0.418 2.369", "O 1.107 2.009 1.926", "H 0.209 2.208 0.459", "H 0.681 -0.996 -1.230", "H -4.125 -0.309 -0.524", "H -2.763 -2.289 -0.812", "H -3.177 -1.424 1.414", "H -1.107 1.813 -3.332", "H -2.608 1.792 -2.366", "H -2.018 0.293 -3.137", "H 2.660 -0.577 0.861", "H 2.595 1.121 0.958", "H 2.273 0.353 -0.493", "H 3.861 0.400 0.101", "H 0.051 -2.980 -0.495", "H 1.317 -2.368 0.205", "H -0.574 -0.395 1.601", "H 0.772 -1.016 2.088", "H 0.972 2.660 2.631", "H 0.699 1.158 2.244"], "saddle 1": ["O -1.120 -0.187 0.933", "Si 0.205 0.815 1.143", "O 1.622 0.450 0.338", "O -0.275 2.041 0.104", "Si -1.598 2.872 -0.368", "C 0.366 1.617 2.810", "F 0.876 -1.050 2.235", "N 0.280 -2.169 -1.913", "O -2.267 -0.986 -1.413", "O 1.005 -3.086 0.659", "O 1.868 0.167 -2.357", "H -1.022 -0.992 1.468", "H 2.075 -0.292 0.772", "H -1.160 4.138 -1.005", "H -2.473 3.194 0.790", "H -2.393 2.094 -1.354", "H 1.407 1.574 3.165", "H -0.261 1.102 3.554", "H 0.058 2.673 2.768", "H 0.336 -2.916 -2.611", "H 0.894 -1.373 -2.193", "H 0.584 -2.531 -0.977", "H -0.698 -1.815 -1.842", "H -2.457 -0.204 -1.953", "H -1.911 -0.626 -0.565", "H 0.986 -2.314 1.299", "H 1.905 -3.442 0.712", "H 1.791 0.373 -1.393", "H 1.377 0.871 -2.806"], "intermediate 1": ["O -1.782 0.741 0.208", "Si -0.784 0.295 1.507", "O 0.646 1.185 1.791", "O 0.125 -0.739 0.375", "Si 1.655 -1.306 0.372", "C -1.257 -1.140 2.616", "F -1.648 1.476 2.514", "N 1.573 2.406 -0.570", "O -0.546 1.519 -2.121", "O -1.408 -2.117 -1.384", "O -0.091 -0.891 -3.451", "H -2.461 1.379 0.469", "H 1.595 3.430 -0.520", "H 2.619 -0.325 -0.195", "H 1.701 -2.525 -0.477", "H 2.124 -1.671 1.735", "H -0.350 -1.657 2.971", "H -1.827 -1.880 2.029", "H -1.858 -0.852 3.490", "H 0.520 1.886 2.448", "H 1.324 2.008 0.366", "H 2.494 2.064 -0.859", "H 0.837 2.095 -1.261", "H -0.344 0.700 -2.630", "H -1.046 1.205 -1.329", "H -1.208 -3.055 -1.247", "H -0.897 -1.637 -0.682", "H -0.546 -1.434 -2.759", "H 0.839 -1.160 -3.406"], "saddle 2": ["O 0.424 -0.385 -0.863", "Si -0.267 0.967 -0.213", "O -1.653 0.854 0.699", "O 0.045 2.428 -0.883", "Si -0.004 3.310 -2.267", "C -1.694 0.434 -2.158", "F 0.719 1.141 1.109", "N 1.555 -0.991 2.919", "O -1.207 -1.363 2.442", "O 2.719 -1.250 0.357", "O -0.464 -2.815 0.183", "H -0.404 -0.250 -1.612", "H -2.467 0.712 0.195", "H -1.391 3.731 -2.577", "H 0.546 2.539 -3.407", "H 0.830 4.516 -2.048", "H -1.355 0.523 -3.207", "H -2.321 1.322 -1.964", "H -2.369 -0.441 -2.098", "H 2.024 -1.135 1.992", "H 0.312 -3.364 0.370", "H 0.517 -1.097 2.804", "H 1.764 -0.047 3.258", "H -1.031 -1.997 1.707", "H -1.472 -0.545 1.970", "H 2.901 -2.162 0.083", "H 1.935 -0.971 -0.177", "H 1.903 -1.676 3.598", "H -0.098 -1.988 -0.212"], "the products' complex": ["O 1.457 0.778 0.254", "Si 0.765 1.508 1.470", "O -0.246 2.738 1.094", "O -0.024 0.509 2.500", "Si -0.153 -0.876 3.360", "C -1.979 -0.833 -0.089", "F 1.869 2.235 2.427", "N 1.432 -1.810 -0.344", "O 0.696 1.221 -2.201", "O 0.347 -1.388 -2.958", "O -1.462 2.644 -1.330", "H 0.478 -0.419 -2.807", "H -0.733 2.700 0.231", "H -1.583 -1.107 3.674", "H 0.370 -2.027 2.582", "H 0.615 -0.762 4.625", "H -1.600 -1.737 0.409", "H -2.556 -0.233 0.630", "H -2.624 -1.122 -0.931", "H 2.371 -2.218 -0.315", "H 1.457 -0.783 -0.020", "H 1.069 -1.830 -1.321", "H 0.813 -2.357 0.262", "H 1.045 1.091 -1.258", "H 1.365 1.745 -2.667", "H -1.132 -0.241 -0.459", "H 0.918 -1.608 -3.709", "H -2.232 2.055 -1.333", "H -0.743 2.129 -1.774"]}, "run_times": ["search by a learned potential (OrbMol-v2) plus a model of solvation (29 atoms): 821 s on 32 vCPUs (AMD EPYC).", "convergence of saddles, with the descents to their ends, by B3LYP-D4 in C-PCM water, in PySCF, 5 runs (29 atoms): 99 to 904 s each on 8 vCPUs (AMD EPYC, Intel Xeon).", "relaxation of the lowest candidates by B3LYP-D4 in C-PCM water, in PySCF, 3 runs (29 atoms): 384 to 613 s each on 8 vCPUs (AMD EPYC, Intel Xeon).", "vibrations by B3LYP-D4 in C-PCM water, in PySCF, 5 runs (29 atoms): 880 to 1,135 s each on 16 vCPUs (AMD EPYC, Intel Xeon).", "def2-TZVPD single points in PySCF, in four functionals in SMD water, and in ωB97M-V also in C-PCM and a vacuum, 11 runs (2 to 29 atoms): 11 to 1,244 s each on 4 vCPUs (AMD EPYC, Intel Xeon).", "search by a learned potential (OrbMol-v2) plus a model of solvation, 3 runs (11 to 15 atoms): 97 to 397 s each on 16 vCPUs (AMD EPYC, Intel Xeon).", "relaxation of the lowest candidates by B3LYP-D4 in C-PCM water, in PySCF, 5 runs (2 to 15 atoms): 12 to 236 s each on 4 vCPUs (AMD EPYC).", "vibrations by B3LYP-D4 in C-PCM water, in PySCF, 5 runs (2 to 15 atoms): 7 to 393 s each on 4 vCPUs (AMD EPYC).", "search by a learned potential (OrbMol-v2) plus a model of solvation, 2 runs (2 to 5 atoms): 11 to 12 s each on 4 vCPUs (AMD EPYC)."]}